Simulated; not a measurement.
{"formula": "Sc2Ni", "space_group": "P-62m", "property": "electric field gradients and quadrupole couplings", "method": {"name": "r²SCAN", "program": "our DFT code", "known_error": "In our tests on 74 crystals, 83 quadrupole couplings of various elements lay typically 10% from the measured ones, and within 25% four times in five, though small ones can be far off."}, "notes": ["The gradients are for atoms at rest. Vzz is the tensor's principal value of largest size. A coupling is the size of eQVzz/h, for the isotope's tabulated quadrupole moment Q (Stone, IAEA, INDC(NDS)-0833, 2021). A site's number counts its element's sites in the structure's order."], "caution": "Some of these results are doubtful; see the notes after them.", "structure": {"cell": {"a": 6.614, "c": 4.461}, "sites": [["Sc", "3f", 0.4076, 0, 0], ["Sc", "3g", 0.7347, 0, 0.5], ["Ni", "1a", 0, 0, 0], ["Ni", "2d", "1/3", "2/3", 0.5]], "relaxed_in": "r²SCAN", "starting_structure": "a calculated one from the Alexandria database"}, "values": {"sites": {"Sc1": {"Vzz_1e21_V_per_m2": 1.37, "asymmetry": 0.67, "Vzz_axis": "at right angles to c (towards a neighbouring Ni)", "isotope": "45Sc", "quadrupole_coupling_size_MHz": 7.28, "highest_NQR_line_MHz": 1.49}, "Sc2": {"Vzz_1e21_V_per_m2": 1.16, "asymmetry": 0.76, "Vzz_axis": "at right angles to c", "isotope": "45Sc", "quadrupole_coupling_size_MHz": 6.17, "highest_NQR_line_MHz": 1.24}, "Ni1": {"Vzz_1e21_V_per_m2": -2.16, "asymmetry": 0.0, "isotope": "61Ni", "quadrupole_coupling_size_MHz": 8.47, "highest_NQR_line_MHz": 4.24}, "Ni2": {"Vzz_1e21_V_per_m2": -5.92, "asymmetry": 0.0, "isotope": "61Ni", "quadrupole_coupling_size_MHz": 23.2, "highest_NQR_line_MHz": 11.6}}}, "ground_state": {"method": "r²SCAN", "program": "our DFT code", "energy_above_hull_meV_per_atom": 43, "magnetic_order": "none"}, "notes_on_the_results": {"notes": ["The gradient at Ni1 and Ni2 is less sure than the known error says. In our repeats of gradients over 0.3 × 10²¹ V/m² that passed our other checks, our DFT code's and VASP's sizes differed by over a quarter at 17 of 48 sites of Ni and 12 of 44 of Ir, against 4% of all others.", "At Ni1 and Ni2, a coarser mesh of k-points may change the gradient by up to a quarter, or by 0.04 × 10²¹ V/m² where it is small.", "The remaining notes are on the crystal's structure and ground state.", "The crystal lies 43 meV per atom above another structure of this formula, one built by analogy with a form of Sc₂Pt, in space group Pnma.", "Another structure of this formula, one from the Materials Project in space group Fd-3m, lies 27 meV per atom below the crystal."]}, "run_times": {"this_property": ["Our DFT code, r²SCAN single point with electric field gradients (9 atoms, 2,646 k-points): 35 s on 16 vCPUs (Intel Xeon).", "Our DFT code, r²SCAN single point with electric field gradients (9 atoms, 1,400 k-points): 59 s on 4 vCPUs (Intel Xeon).", "Together these used 13 vCPU-minutes."]}}